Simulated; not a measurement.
{"formula": "La2MgIn2", "space_group": "C2/m", "property": "magnetic moments under pressure", "method": {"name": "r²SCAN, from cells of slightly less and more volume with the shape and atoms relaxed, at 0 K", "program": "dft", "known_error": "In our tests of r²SCAN on three strongly magnetic metals, the net moment's fall with pressure was within 12% of the measured one in two of them, but three times too small in YFe₂, and in 29 crystals whose d ln m/d ln V was 1 or more, another meta-GGA found no magnetic order in half, and typically differed by a factor of two in the rest."}, "caution": "The crystal's structure or ground state is in some doubt; see the notes after the results.", "values": {"log_moment_slope_with_log_volume": 0.73, "hydrostatic_bulk_modulus_GPa": 47.8}, "structure": {"cell": {"a": 11.914, "b": 4.954, "c": 11.614, "beta": 117.65}, "sites": [["La", "4i", 0.013, 0, 0.3301], ["La", "4i", 0.178, 0, 0.0888], ["Mg", "4i", 0.2751, 0, 0.6439], ["In", "4i", 0.3625, 0, 0.4283], ["In", "4i", 0.483, 0, 0.1207]], "relaxed_in": "r²SCAN", "starting_structure": "a calculated one from the Alexandria database"}, "ground_state": {"method": "r²SCAN", "program": "dft", "energy_above_hull_meV_per_atom": 35, "magnetic_order": "ferromagnetic", "kind_of_order_is_decided_in_this_method": false}, "notes_on_the_results": {"notes": ["With 2% less and more volume (steps of 0.02 in ln V), and the shape and atoms relaxed, in the same magnetic order, the pressure changes by +0.99 and −0.92 GPa, which is a bulk modulus of 47.8 GPa. Each 1% of volume changes a by 0.47%, b by 0.22% and c by 0.38%, and the angles too.", "The integral of the spin density's size, which is 0.13 μB per atom, changes by −1.44% when squeezed and by +1.47% when stretched, so d ln m/d ln V is 0.73. The net moment changes by −0.005 and +0.005 μB per formula unit.", "The remaining notes are on the crystal's structure and ground state.", "The crystal's relaxation moved far from the starting structure.", "The magnetic order is undecided, since a rougher run with opposed spins, which are slight within the atomic spheres, ended near or below parallel spins and wasn't followed up. DFT often gives a metal weak moments that the real one lacks, so this one's may not be real."]}, "run_times": {"this_property": ["r²SCAN relaxation in a fixed cell, 7 runs (10 atoms, 300 k-points, spin-polarised): from 21 s (1 step) to 3.5 min (5 steps) on 16 vCPUs, summing to 16 min."]}}